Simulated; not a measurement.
{"formula": "In4As3P", "space_group": "P-43m", "property": "core-level shift in X-ray photoemission", "of": {"line": "In 3d", "reference": "indium, in space group 139"}, "method": {"name": "r²SCAN without spin–orbit coupling, with a core electron taken out of one atom in a supercell of 32 atoms, and the valence electrons relaxed (ΔSCF). Our own script subtracts the reference crystal's result", "program": "VASP 6.6.1, with our DFT code and pydefect 0.10.1 for a charged supercell's images", "known_error": "In our tests on 31 lines of mostly covalent crystals with a gap and no oxygen or halogen, it missed the measured shifts by 0.3 eV on average, usually too high, and by about 0.9 in diamond, AlN and ZnS, while in ionic oxides most shifts were about 1 eV too high."}, "notes": ["The hole leaves the supercell charged. The screening part includes a correction of +0.18 eV for its periodic images, with the electrons' permittivity of 12.1 that our DFT code gives in r²SCAN.", "Counted from the valence band's top, as the known error's measurements of such crystals are too, a shift tells as much of that top as of the atom's charge. Counted from the Fermi level, as most spectra are, the line would lie higher by up to that top's real distance from the conduction band. The top is r²SCAN's, whose error differs between kinds of state, so a small shift between two crystals with unlike tops may be the functional's.", "A positive shift is a higher binding energy than the reference's. The initial-state part is from the level's depth in the ground state, and the screening part is positive where the hole is screened less well than in the reference. Satellites, vibrations and surfaces are left out.", "The level's depth is from the crystal's own cell, and the screening part from two runs of the supercell with the same settings, with the hole and without. There the hole's atom is a species of its own, and the others may have softer PAW files.", "The reference was calculated at its measured structure."], "caution": "The crystal's structure or ground state is in some doubt; see the notes after the results.", "values": {"binding_energy_from_the_valence_band_top_eV": 443.9, "binding_energy_shift_eV": 0.0, "initial_state_part_eV": -0.53, "screening_part_eV": 0.53, "counted_from": "the valence band's top", "reference_counted_from": "the Fermi level"}, "structure": {"cell": {"a": 6.032}, "sites": [["In", "4e", 0.246, 0.246, 0.246], ["As", "3c", 0, 0.5, 0.5], ["P", "1a", 0, 0, 0]], "relaxed_in": "r²SCAN+rVV10", "starting_structure": "an ordered model of a disordered alloy, made by putting other elements into a structure from the Materials Project or the Crystallography Open Database and relaxing it with the learned potential PET-OMat"}, "ground_state": {"method": "r²SCAN+rVV10", "program": "our DFT code", "energy_above_hull_meV_per_atom": 3, "magnetic_order": "none"}, "notes_on_the_results": {"notes": ["The remaining notes are on the crystal's structure and ground state.", "In r²SCAN+rVV10, a gap as narrow as this crystal's is often half the real one, or less."]}, "run_times": {"this_property": ["Our DFT code, r²SCAN DFPT permittivity and Born charges with their ground state (8 atoms, 128 k-points, 686-point k-mesh for the density and further k-points of its own for the field's response): 25 s on 16 vCPUs (AMD EPYC).", "pydefect, image-charge correction: 1 s on 4 vCPUs (AMD EPYC).", "Its runs, timed or not, include those on its reference."]}}